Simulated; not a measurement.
{"defect": "N in place of Si", "passivant": "H", "place": "7.9 Å into the Si₀.₇₅Ge₀.₂₅ from interface 1, the (001) interface of Si₀.₇₅Ge₀.₂₅ under Si", "stack": "Si₀.₇₅Ge₀.₂₅ on Si(001)", "series": ["H beside N on the Si site of Si₀.₇₅Ge₀.₂₅ in a stack of Si₀.₇₅Ge₀.₂₅ on Si(001), by its depth at interface 1, the (001) interface of Si₀.₇₅Ge₀.₂₅ under Si"], "model": "The clean cell has 240 atoms and is 12.2 × 12.2 Å in the plane. It repeats 17 Å of Si₀.₇₅Ge₀.₂₅ and 16 Å of Si, with no vacuum. The cell is a coherent (001) superlattice of 17 Å of Si₀.₇₅Ge₀.₂₅ and 16 Å of Si, with Si's r²SCAN lattice constant in the plane (a = 5.444 Å). The Si₀.₇₅Ge₀.₂₅ is compressed by 0.9%. The alloy is quasi-random, with nearly its mean composition in each plane, and its band edges are those of a small cell that was chosen to match larger random ones'. It was built from the ideal lattices, and r²SCAN relaxed its atoms and, with the alloy ordered, its period.", "method": "Plane-wave PAW DFT in our DFT code, with waves that fade out about a cutoff of 510 eV and end at 561, the one k-point (¼, ¼, ¼) and 0.01 eV of Gaussian smearing. The meta-GGA r²SCAN and the screened hybrid HSE06 each relaxed all the atoms, at a fixed lattice. The learned potential PET-MAD, which knows no charge, relaxed 48 starts of the bare defect and 78 with the passivant, and proposed their forms. Rough neutral single points, and then the relaxed states' orbitals, suggested which charges could be stable with the Fermi level between about -0.2 and 1.2 eV on HSE06's scale below. No charge past ±4 was tried, nor past ±2 in a cell that differs from the clean one only by an O atom or an added H. r²SCAN relaxed the likeliest forms, and any that were built by rule, with the charge +1, 0 or −1 when bare and +2, +1, 0, −1 or −2 with the passivant. In each charge that the bare defect or the passivated one held, it also relaxed any new form among the lowest two that another learned potential found from those forms and 32 or more distortions. For the bare and the passivated defect that search had two rounds, whose starts and forms are counted together, repeats included. The second had more and other distortions, and handed up to twice as many forms to r²SCAN. HSE06 relaxed the lowest of them, and further starts. Each charge's lowest state was then solved again with a free spin and a search for lower electronic states. A charge counts only if it stays at the defect, and its periodic images are removed by this study's own solution of Komsa and Pasquarello's model for layered dielectrics. The single points are only of the charges that HSE06 holds. So small a cell can't show a shallow level. A layer's band edges are calculated apart, in the same functional on a k-mesh, and lined up by the potential at its inner atoms. They are the bulk material's, and lack a thin layer's confinement, though a monolayer's are those of the lone sheet. A crystal's have r²SCAN's shift from spin–orbit coupling, which nothing else has, and a glass's lie in the tails of its bands. No energy has vibrations or temperature.", "known_errors": "Against 10 measured activation energies of H₂'s reaction with dangling bonds and of the H's loss, with zero-point terms, HSE06 was 0.35 eV off on average (16% of their size). That missed our marks, but beat predicting no change between like cases. The others' mean misses were: HISS 0.36 eV (17%), r²SCAN 0.39 eV (18%). At the Si and Ge of a channel, its barriers counted from H₂ in the gas were on average 0.33 eV too low (21%), and its energies to free an H atom 0.48 eV too high (18%). Some of the measured barriers count from H₂ dissolved in the oxide, which could move that first error by 0.1 eV (6%) either way. Those are all in Si, SiGe, SiC or SiO₂, and no other material's, passivant's or step's energy was checked. r²SCAN's anharmonic X–H stretches were on average 2.6% from 12 measured ones, some of them on free surfaces. That failed our check, as it did no better between like cases than predicting no change. Against 10 measured levels of dangling bonds at Si and SiC under SiO₂, HSE06 was 0.58 eV off on average (28% of the gap). That failed our check, as it did no better between like cases than predicting no change. On Si its +1/0 levels were on average 0.31 eV too low (28%), and its 0/−1 levels 0.13 eV too high (12%). On SiC those of a C adatom over a second-layer C, which may not be the measured centre, were 2.01 eV too high (62%). Against 46 measured levels of main-group defects in bulk crystals, placed in the middle of such stacks' channels, HSE06 gave a value for 43, and was 0.13 eV off on average (7% of the gap). That missed our marks, but beat predicting no change between like cases. Against 24 measured levels of transition metals placed likewise, HSE06 was 0.18 eV off on average (13% of the gap). That passed our check. Against 7 measured valence offsets of heterojunctions, HSE06 was 0.12 eV off on average (23% of their size). That missed our marks, but beat predicting no change between like cases. HSE06's isotropic hyperfine couplings were a median of 22% from 9 measured ones. That missed our marks, but beat predicting no change between like cases. This stack's HSE06 barrier for holes from Si₀.₇₅Ge₀.₂₅ into Si, as a mean over its interfaces, is 0.04 eV (21%) over the median of 4 laboratories' measurements. A 4×4 k-mesh moved r²SCAN's formation energies of seven defects by up to 0.03 eV (about 1%) in a stack on Si that is 12 Å wide, and a Si vacancy's by 0.18 eV (about 5%) in one of 11 Å. The search for forms had one round unless the method says two, and it can miss a lower one, above all in a glass. After one round, a harder search put some charge over 0.1 eV lower in r²SCAN in 18 of 70 random defects, by 0.55 eV on average (19% of those formation energies) and up to 1.3. After two, a third round did so in 8 of 50 others, by 0.47 eV on average (23% of those formation energies) and up to 1.0. A state with fewer than two unpaired electrons had our DFT code's light search for lower electronic states, and its standard one lowered none of 180 such states. In 139 defects, VASP's r²SCAN levels on the same structures differed by 0.02 eV on average (0.8% of the first layer's HSE06 gap). In 73 cases drawn at random, a wider search from another seed found a passivated form over 0.1 eV lower in r²SCAN for 21, by up to 3.44 eV (74% of its binding energy). In 69 cases, VASP's r²SCAN binding energy on the same structures differed by 0.03 eV on average (0.5%).", "notes": ["In HSE06's charge 0 the passivant isn't bonded to N241, as it is in the rest. A level between the two sorts moves the passivant, which may have a barrier.", "The lone interstitial: In HSE06's charge +1 it brings the new bonds Si56–H241 and Si66–H241. In HSE06's charge −1 it brings the new bond Si62–H241.", "With the passivant: In charge +1 the atoms ended in different forms in HSE06 and r²SCAN, so part of their difference is one of structure.", "With the passivant: At a level outside the gap of Si₀.₇₅Ge₀.₂₅, one of the two charges would in time give its carrier to those bands. It stays at the defect here, since this thin cell's gap is wider or its own atoms hold it."], "conventions": "Edges, levels and orbitals count from each functional's own valence edge of Si₀.₇₅Ge₀.₂₅, where that layer comes nearest to the bare defect, though a lone interstitial inside that layer counts from the edge at its own place. A built-in field makes that edge vary with depth, which moves any energy that changes the charge. A binding energy is what it takes to remove the passivant, and a reaction energy is negative where passivation gives energy off. An energy at an edge or at mid-gap has the Fermi level there in Si₀.₇₅Ge₀.₂₅, and each defect in its lowest held charge. Atoms keep their numbers in the clean stack, added ones follow those, and z runs across the layers. Each near atom is at its periodic image nearest the defect, so a bond may cross the cell's edge. An IAO charge is an atom's charge in our DFT code's intrinsic atomic orbitals.", "band_edges_eV": {"HSE06": {"Si₀.₇₅Ge₀.₂₅": {"valence": 0.0, "conduction": 0.91}, "Si": {"valence": -0.26, "conduction": 0.87}}, "HISS": {"Si₀.₇₅Ge₀.₂₅": {"valence": 0.0, "conduction": 1.17}, "Si": {"valence": -0.28, "conduction": 1.13}}, "TASK": {"Si₀.₇₅Ge₀.₂₅": {"valence": 0.0, "conduction": 0.83}, "Si": {"valence": -0.25, "conduction": 0.76}}, "r²SCAN": {"Si₀.₇₅Ge₀.₂₅": {"valence": 0.0, "conduction": 0.57}, "Si": {"valence": -0.24, "conduction": 0.52}}, "G₀W₀ from HSE06, in the bulk crystal, on HSE06's scale, with no like correction to the defect's levels": {"known_error": "G₀W₀'s edges aren't shown to be better than the hybrids'. It has no vertex terms or vibrations, its gap of Si is 1.41 eV, or 26% over the 1.12 measured at room temperature, and a start from r²SCAN made seven crystals' gaps 6 to 15% narrower.", "Si₀.₇₅Ge₀.₂₅": {"valence": -0.55, "conduction": 0.62}, "Si": {"valence": -0.81, "conduction": 0.6}}}, "binding_energy_eV": {"against a free H atom": {"with both in charge +1": {"HSE06": 2.2, "HISS": 2.35, "r²SCAN": 2.25}, "with both in charge 0": {"HSE06": 2.69, "HISS": 2.76, "r²SCAN": 2.67}, "with both in charge −1": {"HSE06": 2.04, "HISS": 2.13, "r²SCAN": 2.11}, "at the valence edge": {"HSE06": 2.53, "HISS": 2.57, "r²SCAN": 2.67}, "at mid-gap": {"HSE06": 2.69, "HISS": 2.76, "r²SCAN": 2.67}, "at the conduction edge": {"HSE06": 2.35, "HISS": 2.43, "r²SCAN": 2.45}}, "against interstitial H, as found at one place 8.3 Å into the Si₀.₇₅Ge₀.₂₅": {"at the valence edge, where HSE06 gives that the charge +1": {"HSE06": 1.36, "r²SCAN": 1.62}, "at mid-gap, where HSE06 gives that the charge +1": {"HSE06": 1.97, "r²SCAN": 1.84}, "at the conduction edge, where HSE06 gives that the charge −1": {"HSE06": 1.19, "r²SCAN": 1.34}}}, "reaction_energy_at_mid-gap_eV": {"exchanging atoms with H₂ molecules": {"HSE06": -0.42, "HISS": -0.5, "r²SCAN": -0.34}}, "effect on the gap of Si₀.₇₅Ge₀.₂₅": {"bare, it has a deep level in the gap; with the passivant, it is neutral across the gap": ["HSE06", "HISS", "TASK", "r²SCAN"]}, "lowest_held_charges_as_the_Fermi_level_rises_through_that_gap": {"bare": {"HSE06": ["+1", "0", "−1"], "HISS": ["+1", "0", "−1"], "TASK": ["0", "−1"], "r²SCAN": ["0", "−1"]}, "passivated": {"HSE06": ["0"], "HISS": ["0"], "TASK": ["0"], "r²SCAN": ["0"]}}, "charge_transition_levels_eV": {"bare": {"+1/0": {"HSE06": 0.16, "HISS": 0.19, "TASK": -0.17, "r²SCAN": -0.11}, "0/−1": {"HSE06": 0.58, "HISS": 0.84, "TASK": 0.48, "r²SCAN": 0.35}}, "passivated": {"+1/0": {"HSE06": -0.33, "HISS": -0.22, "TASK": -0.63, "r²SCAN": -0.53}, "0/−1": {"HSE06": 1.22, "HISS": 1.47, "TASK": 1.16, "r²SCAN": 0.92}}}, "agreement_of_the_functionals": {"spread_of_the_binding_energy_at_mid-gap": "0.09 eV, or 3% of HSE06's binding energy", "all_give_the_reaction_with_the_elements_one_sign": true}, "bare_at_mid-gap_in_HSE06": [{"charge": "0", "net_spin_moment_mu_B": 1, "atoms": [{"atom": "N241", "bonds_angstrom": {"Si56": 1.837, "Si54": 1.838, "Si77": 1.844}, "bond_angles_degrees": [118.2, 118.4, 118.5], "iao_charge": -0.95}, {"atom": "Ge73", "bonds_angstrom": {"Si63": 2.362, "Si83": 2.367, "Ge86": 2.415}, "bond_angles_degrees": [110.0, 110.9, 111.5], "iao_charge": -0.07, "iao_charge_in_the_clean_stack": -0.07}], "new_bonds_angstrom": {"Si54–N241": 1.84, "Si56–N241": 1.84, "Si77–N241": 1.84}, "largest_move_of_a_host_atom_angstrom": {"within 5 Å": 0.42, "beyond": 0.13}, "hirshfeld_spins": {"Ge73": 0.44, "N241": 0.07}, "hyperfine_couplings_MHz": [{"atom": "Ge73", "isotope": "Ge-73", "isotropic": -123.6, "principal_values": [-172.4, -99.3, -99.0]}, {"atom": "N241", "isotope": "N-14", "isotropic": 35.9, "principal_values": [32.6, 32.6, 42.4]}, {"atom": "Ge78", "isotope": "Ge-73", "isotropic": -14.1, "principal_values": [-17.8, -12.6, -12.1]}, {"atom": "Si63", "isotope": "Si-29", "isotropic": 3.7, "principal_values": [-2.5, 5.8, 7.7]}], "included_correction_for_periodic_images_eV": 0.0}], "passivated_in_HSE06": [{"charge": "+1", "net_spin_moment_mu_B": 1, "atoms": [{"atom": "N241", "bonds_angstrom": {"H242": 1.046, "Si56": 1.974, "Si54": 1.978, "Si77": 1.988}, "bond_angles_degrees": [100.1, 100.3, 100.6, 116.7, 116.8, 117.0], "iao_charge": -0.78}, {"atom": "H242", "bonds_angstrom": {"N241": 1.046}, "iao_charge": 0.26}, {"atom": "Ge73", "bonds_angstrom": {"Si63": 2.345, "Si83": 2.348, "Ge86": 2.396}, "bond_angles_degrees": [114.5, 115.4, 115.9], "iao_charge": -0.13, "iao_charge_in_the_clean_stack": -0.07}], "new_bonds_angstrom": {"Si54–N241": 1.98, "Si56–N241": 1.97, "Si77–N241": 1.99, "N241–H242": 1.05}, "largest_move_of_a_host_atom_angstrom": {"within 5 Å": 0.36, "beyond": 0.11}, "hirshfeld_spins": {"Ge73": 0.41, "N241": 0.06}, "hyperfine_couplings_MHz": [{"atom": "Ge73", "isotope": "Ge-73", "isotropic": -26.2, "principal_values": [-75.8, -1.5, -1.4]}, {"atom": "N241", "isotope": "N-14", "isotropic": 43.6, "principal_values": [40.6, 40.6, 49.5]}, {"atom": "H242", "isotope": "H-1", "isotropic": -20.7, "principal_values": [-40.3, -40.1, 18.3]}, {"atom": "Si83", "isotope": "Si-29", "isotropic": 10.8, "principal_values": [6.1, 12.3, 14.1]}], "localised_orbitals": [{"eV": 0.32, "spin": "down", "filling": 0.0, "share_on_the_near_atoms": 0.64, "largest_shares": {"Ge73": 0.21, "H242": 0.12, "N241": 0.04, "Si77": 0.04}}], "included_correction_for_periodic_images_eV": 0.06}, {"charge": "0", "net_spin_moment_mu_B": 0, "atoms": [{"atom": "N241", "bonds_angstrom": {"Si77": 1.796, "Si54": 1.803, "Ge73": 1.978}, "bond_angles_degrees": [117.9, 118.1, 123.1], "iao_charge": -0.93}, {"atom": "H242", "bonds_angstrom": {"Si56": 1.474}, "iao_charge": -0.06}], "new_bonds_angstrom": {"Si54–N241": 1.8, "Si56–H242": 1.47, "Ge73–N241": 1.98, "Si77–N241": 1.8}, "largest_move_of_a_host_atom_angstrom": {"within 5 Å": 0.42, "beyond": 0.16}, "included_correction_for_periodic_images_eV": 0.0, "near_atoms_angstrom": {"H242": [-0.74, -0.34, -0.61], "N241": [0.74, 0.34, 0.61], "Si54": [1.8, 0.64, -0.82], "Si77": [-0.17, 1.64, 1.44], "Ge73": [0.85, -1.43, 1.48], "Si56": [-1.93, -0.67, -1.41], "Si43": [2.38, -1.08, -2.45], "Si47": [1.28, 2.37, -2.41], "Si62": [-1.02, 3.5, 0.15], "Si63": [1.3, -3.44, 0.14], "Si81": [-2.15, 1.21, 2.8], "Si41": [-2.43, 1.25, -2.61], "Si61": [-3.6, -1.21, 0.12], "Si46": [-1.2, -2.42, -2.73], "Si64": [3.8, 1.29, 0.21], "Si87": [1.4, 2.51, 2.95], "Si83": [2.67, -1.1, 2.99], "Ge53": [-0.51, -4.15, -1.24], "Si74": [3.18, 3.13, 1.55]}}, {"charge": "−1", "net_spin_moment_mu_B": 1, "atoms": [{"atom": "N241", "bonds_angstrom": {"H242": 1.041, "Si56": 1.761, "Si54": 1.762}, "bond_angles_degrees": [107.0, 107.0, 140.6], "iao_charge": -0.96}, {"atom": "H242", "bonds_angstrom": {"N241": 1.041}, "iao_charge": 0.25}, {"atom": "Ge73", "bonds_angstrom": {"Si83": 2.375, "Si63": 2.408, "Ge86": 2.423}, "bond_angles_degrees": [106.6, 107.3, 109.2], "iao_charge": -0.11, "iao_charge_in_the_clean_stack": -0.07}], "new_bonds_angstrom": {"Si54–N241": 1.76, "Si56–N241": 1.76, "N241–H242": 1.04}, "largest_move_of_a_host_atom_angstrom": {"within 5 Å": 0.32, "beyond": 0.14}, "hirshfeld_spins": {"Ge73": 0.32, "Si77": 0.12, "N241": 0.06, "Si63": 0.05}, "hyperfine_couplings_MHz": [{"atom": "Ge73", "isotope": "Ge-73", "isotropic": -223.7, "principal_values": [-256.7, -207.6, -206.8]}, {"atom": "Si77", "isotope": "Si-29", "isotropic": -208.5, "principal_values": [-239.0, -194.2, -192.3]}, {"atom": "Si63", "isotope": "Si-29", "isotropic": -22.5, "principal_values": [-32.2, -18.5, -16.9]}, {"atom": "Si83", "isotope": "Si-29", "isotropic": -11.2, "principal_values": [-18.8, -8.3, -6.6]}], "localised_orbitals": [{"eV": 0.53, "spin": "up", "filling": 1.0, "share_on_the_near_atoms": 0.62, "largest_shares": {"Ge73": 0.2, "Si77": 0.14, "H242": 0.06, "N241": 0.05}}], "included_correction_for_periodic_images_eV": 0.02}], "hydrogen's_vibrations_in_r²SCAN": {"charge": "0", "stretches_with_only_that_bond's_atoms_moving_per_cm": [{"bond": "Si56–H242", "length_angstrom": 1.474, "with_H": {"harmonic": 2239, "anharmonic_fundamental": 2138}, "with_D": {"harmonic": 1611, "anharmonic_fundamental": 1560}}], "harmonic_modes_of_its_H_with_all_other_atoms_held_per_cm": [578, 585, 2205], "their_zero_point_energy_eV": {"H": 0.209, "D": 0.148}}, "higher_forms_with_the_passivant": {"charge +1": {"r²SCAN": [{"eV_higher": 0.05, "net_spin_moment_mu_B": 1, "new_bonds_angstrom": {"Si54–N241": 1.92, "Si56–N241": 1.93, "Ge73–N241": 2.23, "N241–H242": 1.05}}, {"eV_higher": 1.06, "net_spin_moment_mu_B": 1, "new_bonds_angstrom": {"Si54–N241": 1.84, "Si56–N241": 1.85, "Si57–H242": 1.59, "Si62–H242": 1.6, "Si77–N241": 1.84}, "broken_bonds_angstrom": {"Si57–Si62": 3.11}}]}, "charge 0": {"r²SCAN": [{"eV_higher": 0.07, "net_spin_moment_mu_B": 0, "new_bonds_angstrom": {"Si54–N241": 1.8, "Si56–N241": 1.8, "Ge73–N241": 2.01, "Si77–H242": 1.47}}, {"eV_higher": 0.14, "net_spin_moment_mu_B": 0, "new_bonds_angstrom": {"Si54–H242": 1.47, "Si56–N241": 1.81, "Ge73–N241": 1.99, "Si77–N241": 1.8}}, {"eV_higher": 0.37, "net_spin_moment_mu_B": 0, "new_bonds_angstrom": {"Si54–N241": 1.81, "Si56–N241": 1.81, "Si62–H242": 1.5, "Ge73–Si77": 2.47, "Si77–N241": 1.81}, "broken_bonds_angstrom": {"Si62–Si77": 3.62}}, {"eV_higher": 0.41, "net_spin_moment_mu_B": 0, "new_bonds_angstrom": {"Si54–N241": 1.92, "Ge73–N241": 2.14, "Si77–N241": 1.91, "N241–H242": 1.09}}, {"eV_higher": 0.47, "net_spin_moment_mu_B": 0, "new_bonds_angstrom": {"Si54–N241": 1.9, "Si56–N241": 1.9, "Ge73–N241": 2.2, "N241–H242": 1.09}}, {"eV_higher": 0.53, "net_spin_moment_mu_B": 0, "new_bonds_angstrom": {"Si54–N241": 1.79, "Si56–N241": 1.79, "N241–H242": 1.04}}, {"eV_higher": 0.72, "net_spin_moment_mu_B": 0, "new_bonds_angstrom": {"Si54–N241": 1.97, "Si56–N241": 1.97, "Si77–N241": 1.99, "N241–H242": 1.03}}, {"eV_higher": 1.15, "net_spin_moment_mu_B": 0, "new_bonds_angstrom": {"Si54–N241": 2.02, "Si54–H242": 1.71, "Si56–N241": 1.9, "Ge73–N241": 2.13, "Si77–N241": 2.04, "Si77–H242": 1.7}}]}, "charge −1": {"r²SCAN": [{"eV_higher": 0.69, "net_spin_moment_mu_B": 1, "new_bonds_angstrom": {"Si54–N241": 1.85, "Si54–H242": 1.74, "Si56–N241": 1.79, "Si77–N241": 1.86, "Si77–H242": 1.72}}]}}, "run_times": ["r²SCAN relaxation in our DFT code, 30 runs (240 to 241 atoms): 38 to 621 s each on 16 vCPUs (AMD EPYC, Intel Xeon).", "search of the defect's forms with the learned potential PET-MAD, 6 runs (240 to 241 atoms): 143 to 305 s each on 16 vCPUs (AMD EPYC, Intel Xeon).", "r²SCAN single point with a search for lower states in our DFT code, 4 runs (240 to 241 atoms): 121 to 580 s each on 16 vCPUs (AMD EPYC, Intel Xeon).", "r²SCAN rough single points on the proposed forms in our DFT code, 18 runs (240 to 241 atoms): 20 to 236 s each on 16 vCPUs (AMD EPYC, AMD EPYC 9755, Intel Xeon, Intel Xeon 6975P-C).", "r²SCAN relaxation in our DFT code, 59 runs (240 to 241 atoms): 10 to 28 s each on one H100.", "relaxations with a learned potential, and not DFT, 20 runs (240 to 241 atoms): 3 to 16 s each on one shared H100.", "r²SCAN single point with a search for lower states in our DFT code, 8 runs (240 to 241 atoms): 12 to 27 s each on one H100.", "HSE06 relaxation in our DFT code, 7 runs (240 to 241 atoms): 14 to 30 s each on one H200.", "HSE06 single point with a search for lower states in our DFT code, 4 runs (240 to 241 atoms): 34 to 51 s each on one H200.", "HSE06 relaxation in our DFT code, 10 runs (240 to 241 atoms): 15 to 30 s each on one H100.", "HSE06 single point with a search for lower states in our DFT code, 6 runs (240 to 241 atoms): 38 to 46 s each on one H100.", "HISS single point with a search for lower states in our DFT code, 6 runs (240 to 241 atoms): 53 to 60 s each on one H100.", "HISS single point with a search for lower states in our DFT code (240 atoms): 59 s on one H200.", "TASK single point with a search for lower states in our DFT code, 6 runs (240 to 241 atoms): 12 to 15 s each on one H100.", "TASK single point with a search for lower states in our DFT code (240 atoms): 140 s on 16 vCPUs (AMD EPYC).", "r²SCAN displacements of hydrogen in our DFT code (241 atoms): 847 s on 16 vCPUs (AMD EPYC 9755)."]}